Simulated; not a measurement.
{"formula": "Bi3ScO6", "space_group": "R-3", "property": "surface energy and band edges", "of": {"face": "(1 1 -2 0)", "termination": "Bi, with O at 0.65 Å beneath it as cut"}, "method": {"name": "r²SCAN on a slab, with HSE06 for the band edges that are marked so", "program": "dft", "known_error": "In our tests on ten faces, ionisation energies were on average 0.4 eV off in HSE06 and 0.8 in r²SCAN, and up to 1.1 and 1.7 too low (MgO), and seven faces' affinities 0.3 and 0.4 eV off on average, and up to 0.9 and 1.2; the surface energy is untested."}, "notes": ["The slab is bare and stoichiometric. A learned potential (PET-OMat) chose its cut and starting positions, from which r²SCAN relaxed it, with its middle held. A reconstruction may have been missed.", "The remaining notes are on the crystal's structure and ground state.", "With spin–orbit coupling a gap in r²SCAN is usually too narrow, so it needn't be nearer the real one than the gap without."], "caution": "Some of these results are doubtful; see the notes after them.", "values": {"surface_energy_J_per_m2": 0.3, "ionisation_energy_eV": 4.85, "electron_affinity_eV": 2.05, "ionisation_energy_hse06_eV": 5.28, "electron_affinity_hse06_eV": 1.82, "gap_at_face_eV": 2.8, "tensile_surface_stress_averaged_over_directions_N_per_m": 0.2, "outer_atoms_move_out_from_slab_middle_A": {"Bi": -0.19}}, "structure": {"cell": {"a": 10.219, "c": 10.647}, "sites": [["Bi", "18f", 0.0488, 0.2577, 0.2023], ["Sc", "3a", 0, 0, 0], ["Sc", "3b", 0, 0, 0.5], ["O", "18f", 0.0213, 0.1723, 0.8767], ["O", "18f", 0.0533, 0.1965, 0.3928]], "relaxed_in": "r²SCAN", "starting_structure": "a calculated one from the Alexandria database", "slab": {"atoms": 80, "thickness_A": 20.4, "surface_cell": {"a": 6.89, "b": 9.23, "gamma": 98.7}}}, "ground_state": {"method": "r²SCAN", "program": "dft", "energy_above_hull_meV_per_atom": 59, "magnetic_order": "none"}, "notes_on_the_results": {"notes": ["The surface stress isn't converged with thickness: a thinner slab gives 0.5 N/m.", "The cut breaks 12.7 Bi–O (2.40 to 2.68 Å) bonds per nm², besides 6.4 Bi–O (2.84 Å) contacts, for the two new faces together.", "The values leave out spin–orbit coupling, which takes the crystal's gap from 2.80 to 2.56 eV, and can move both band edges.", "The remaining notes are on the crystal's structure and ground state.", "Without spin–orbit coupling, a wide gap in r²SCAN of an oxide of Bi is typically within about 10% of the measured edge of absorption."]}, "run_times": {"this_property": ["The learned potential PET-OMat, first guess at the structure, which DFT may not use (20 atoms): 9 s on 4 vCPUs (AMD EPYC).", "The learned potential PET-OMat, screening and relaxations of candidate slabs, 4 runs (at most 128 atoms): from 1.7 min (1 face) to 8.8 min (14 faces) on 16 vCPUs, summing to 15 min.", "r²SCAN relaxation in a fixed cell, 2 runs (cell with vacuum): 4 s (60 atoms, 6 k-points, 9 steps) and 5 s (80 atoms, 4 k-points, 6 steps) on one H100 GPU.", "r²SCAN single point, 6 runs: from 10 s (20 atoms, 36 k-points) to 1.7 min (80 atoms, 4 k-points, cell with vacuum) on 4 vCPUs, summing to 3.5 min.", "r²SCAN relaxation in a fixed cell, 4 runs (cell with vacuum): from 57 s (80 atoms, 6 k-points, 9 steps) to 3.5 min (100 atoms, 6 k-points, 15 steps) on 16 vCPUs (Intel Xeon), summing to 8.1 min.", "r²SCAN single point, 11 runs: from 8 s (60 atoms, 4 k-points, cell with vacuum) to 3.7 min (60 atoms, 64 k-points, cell with vacuum) on 16 vCPUs, summing to 14 min.", "r²SCAN single point with band energies, 3 runs (cell with vacuum): from 68 s (80 atoms, 9 k-points, bands at 17 k-points) to 4.3 min (120 atoms, 4 k-points, bands at 14 k-points) on 16 vCPUs (Intel Xeon), summing to 7.4 min.", "r²SCAN single point with band energies, 2 runs (20 atoms, bands at 1 k-point): 9 s (3×3×3 k-mesh) and 12 s (54 k-points) on 4 vCPUs (Intel Xeon).", "HSE06 single point with band energies (20 atoms, 54 k-points, bands at 1 k-point): 44 s on 16 vCPUs (AMD EPYC).", "HSE06 single point, 2 runs (4 k-points, cell with vacuum): 45 s (60 atoms) and 2.2 min (80 atoms) on 16 vCPUs (AMD EPYC).", "Together these used 13 vCPU-hours and 9 s of an H100.", "These runs were for 5 cuts of its faces together."]}}